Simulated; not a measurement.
{"formula": "Pd3Sn2", "space_group": "Ibam", "property": "electric field gradients and quadrupole couplings", "method": {"name": "r²SCAN", "program": "our DFT code", "known_error": "In our tests on 74 crystals, 83 quadrupole couplings of various elements lay typically 10% from the measured ones, and within 25% four times in five, though small ones can be far off."}, "notes": ["The gradients are for atoms at rest. Vzz is the tensor's principal value of largest size. A coupling is the size of eQVzz/h, for the isotope's tabulated quadrupole moment Q (Stone, IAEA, INDC(NDS)-0833, 2021). A site's number counts its element's sites in the structure's order.", "Spin–orbit coupling is left out, which can move the gradients at and beside Sn. In our tests it moved some heavy elements' by next to nothing, and Bi's in Bi₂Se₃ by over half."], "caution": "Some of these results are doubtful; see the notes after them.", "structure": {"cell": {"a": 6.612, "b": 10.728, "c": 5.286}, "sites": [["Pd", "4a", 0, 0, 0.25], ["Pd", "8j", 0.1444, 0.4027, 0], ["Sn", "8j", 0.2524, 0.1609, 0]], "relaxed_in": "r²SCAN", "starting_structure": "a calculated one from the Alexandria database"}, "values": {"sites": {"Pd1": {"Vzz_1e21_V_per_m2": -7.31, "asymmetry": 0.81, "Vzz_axis": "along c (towards a neighbouring Pd)", "isotope": "105Pd", "quadrupole_coupling_size_MHz": 117, "highest_NQR_line_MHz": 31.8}, "Pd2": {"Vzz_1e21_V_per_m2": -3.53, "asymmetry": 0.92, "Vzz_axis": "along a", "isotope": "105Pd", "quadrupole_coupling_size_MHz": 56.3, "highest_NQR_line_MHz": 15.1}, "Sn": {"Vzz_1e21_V_per_m2": -9.99, "asymmetry": 0.47}}}, "ground_state": {"method": "r²SCAN", "program": "our DFT code", "energy_above_hull_meV_per_atom": 95, "magnetic_order": "none"}, "notes_on_the_results": {"notes": ["By Löwdin's projections, Pd1's d orbitals hold 9.39 electrons, and dxy + dx²−y² − (dxz + dyz)/2 − dz² is +0.04, with z along the axis of Vzz; Pd2's d orbitals hold 9.37 electrons, and dxy + dx²−y² − (dxz + dyz)/2 − dz² is −0.03, with z along the axis of Vzz. These counts move charge from anions to cations, so they compare only between sites with like neighbours, and to about 0.03 electron. A positive imbalance makes Vzz more positive, but uneven p orbitals, which aren't counted, often outweigh it.", "The gradient at Pd1 and Pd2 is what is left of large parts that cancel. In our repeats of gradients over 0.3 × 10²¹ V/m² that passed our other checks, our DFT code's and VASP's sizes differed by over a quarter at 3 of 36 sites of Pd and 12 of 55 of Pt.", "At Sn, a coarser mesh of k-points may change the gradient by up to a quarter, or by 0.04 × 10²¹ V/m² where it is small.", "Where the asymmetry is near 1, Vzz's sign and axis say little.", "The remaining notes are on the crystal's structure and ground state.", "Another structure of this formula, one built by analogy with a form of Ni₃Sn₂, in space group Pnma, lies 80 meV per atom below the crystal."]}, "run_times": {"this_property": ["Our DFT code, r²SCAN single point with electric field gradients, 2 runs (10 atoms): 14 s (960 k-points) and 45 s (2,048 k-points) on 16 vCPUs (Intel Xeon).", "Our DFT code, r²SCAN single point (10 atoms, 576 k-points): 53 s on 4 vCPUs (Intel Xeon).", "Together these used 19 vCPU-minutes."]}}